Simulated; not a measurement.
{"property": "XPS core-level shifts at a defect", "host": "Hf₀.₅Zr₀.₅O₂ in hafnia's polar orthorhombic form, with Hf and Zr in alternate (001) planes", "formula": "HfZrO4", "space_group": "Pc", "defect": "Al on a site of Hf next to a vacancy of O", "symbol": "Al_Hf–v_O(+1)", "charge": 1, "series": ["Core-level shifts of Al in Hf₀.₅Zr₀.₅O₂ in hafnia's polar orthorhombic form, with Hf and Zr in alternate (001) planes", "Core-level shifts of the host's atoms around a guest on a site of Hf next to a vacancy of O in Hf₀.₅Zr₀.₅O₂ in hafnia's polar orthorhombic form, with Hf and Zr in alternate (001) planes"], "method": "Every value is calculated by DFT, and not measured, in the plane-wave PAW program VASP 6.6.1. The cell has 144 sites, on a lattice from r²SCAN in our DFT code, with one mean-value k-point, a cutoff of 410 eV and the PAW files Al_GW, Hf_sv_GW, O and Zr_sv. The start is the lowest state of this charge in an earlier search of many sites, shapes and spins, in r²SCAN and HSE06. Its relaxation is in the meta-GGA r²SCAN, as a closed shell. That state's bonds, charges and core levels are used to choose at most three atoms, within 5.5 Å of the defect. On that structure, r²SCAN, the screened hybrid HSE06 and the GGA PBEsol give each one's binding energy as the difference of two total energies (ΔSCF), without and with a whole core hole. Its electron leaves the cell, the valence electrons relax, and the atoms and the other core electrons are held. The hole has no spin, and there is no spin–orbit coupling. Such an energy holds a constant of the PAW file, so only its shift is given, from a reference in the same supercell. Our own code aligns each cell with the perfect one by its far atoms' core levels, and takes out the potential of a charged defect's images, as Kumagai and Oba's point charges (Phys. Rev. B 89, 195205) in the crystal's calculated static permittivity. Bader charges are from critic2, with the smooth valence density summed in the whole density's basins, so they can differ from all-electron ones. The warm-ups start from neutral atoms' density, which in a charged cell draws a harmless warning from VASP's mixer (BRMIX).", "definitions": "A positive shift is to a higher binding energy. It's that between two peaks of one sample, with one Fermi level, in the limit of few defects. A defect that moves the Fermi level also moves all the peaks together, which isn't counted. A charged defect's own potential is counted, with no screening by free carriers or by a nearby defect of the other sign. The initial-state part is from the Kohn–Sham core level in the ground state, and the screening part is the rest, which is negative where the electrons screen the hole better than at the reference. The final state is the one that an SCF with a closed shell reached, and there are no satellites, widths or intensities. Few atoms lie beside a dilute defect, so a shift doesn't show that its peak could be seen. A small v is a vacancy.", "lab_check": "This method missed its lab check, whose mark was a mean miss of 25%. On 36 shifts of a host's atom with one or two known bonds changed, r²SCAN's mean miss was 0.63 eV, or 56% of the measured shifts' mean size (59% in HSE06 and 52% in PBEsol). Of the 34 that were measured at 0.3 eV or more, it gave 33 the right sign and 1 almost no shift, but it gave the smaller shift of Si–H in silicon the wrong sign. All are lines of O, C, Si, Ge or As, so no metal's line was checked, and none was measured at a lone defect in a bulk crystal. They are of the same bond at a surface, at an interface or in a film, where its strain, screening and charge differ. Our shift was too large in 13 of the 14 where our defect was charged (mostly O–H), and too small in 15 of the 22 where it was neutral. On 6 shifts between two forms of a guest, mostly in heavily doped or implanted samples, r²SCAN's mean miss was 2.55 eV (89%), with every sign right. Most of that miss is from two shifts in SiO₂ between forms of opposite charge, which it made about 2.5 times too large.", "known_error": "In our tests in r²SCAN, a cell about twice as large moved 35 shifts at 16 charged defects by a mean 0.02 eV (1.5% of their mean size) and at most 0.08, and 12 shifts at 6 neutral ones by a mean 0.04 eV (6%) and at most 0.15, at a deep defect in silicon. A cutoff of 600 eV with harder PAW files for the light elements moved 20 shifts by a mean 0.01 eV (0.7%). Like atoms' core levels in the perfect cells differ by up to 0.04 eV, and mostly by under 0.01, so a shift of under 0.1 eV means little. Searching 61 defects again, with three times the random moves, found a lower state at 7 of their 183 stable charges (4%).", "notes": ["In our tests on a few gas molecules, the frozen core of this PAW file for Al put two Al 2p shifts a mean 0.15 eV (12%) off all-electron ΔSCF's in PySCF."], "lines": [{"line": "Al 2p", "atom": "Al1", "which": "the defect's own Al", "neighbours_in_r²SCAN": "5 O at 1.83 to 1.93 Å", "Bader_charge_in_r²SCAN_e": 2.49, "against": "the line of Al_Hf(-1) in the same crystal", "shift_eV": {"r²SCAN": 0.15, "HSE06": 0.17, "PBEsol": 0.16}, "agreement_between_methods": "The three methods agree on the sign. They span 0.02 eV, or 13% of their mean size.", "parts_in_r²SCAN_eV": {"initial_state": 0.13, "screening": 0.02}, "alignment_and_images_included_in_r²SCAN_eV": 0.25, "reference_sites_in_r²SCAN": [{"neighbours": "6 O at 1.89 to 2.12 Å", "Bader_charge_e": 2.52}]}, {"line": "O 1s", "atom": "O5", "which": "the O whose bonds the defect changes most, or one of several such, which is on or near a site of its own, 1.9 Å from the nearest part of the defect", "neighbours_in_r²SCAN": "1 Al at 1.90 Å, 1 Hf at 2.10 Å and 1 Zr at 2.23 Å", "Bader_charge_in_r²SCAN_e": -1.45, "against": "the line of O on the same kind of site in the perfect crystal", "shift_eV": {"r²SCAN": 0.41, "HSE06": 0.41, "PBEsol": 0.37}, "shift_from_the_mean_line_of_all_its_sites_eV": {"r²SCAN": 0.19, "HSE06": 0.17, "PBEsol": 0.14}, "agreement_between_methods": "The three methods agree on the sign. They span 0.04 eV, or 10% of their mean size.", "parts_in_r²SCAN_eV": {"initial_state": 0.38, "screening": 0.03}, "alignment_and_images_included_in_r²SCAN_eV": 0.03, "reference_sites_in_r²SCAN": [{"share": 0.25, "neighbours": "2 Hf at 2.12 to 2.24 Å and 2 Zr at 2.15 to 2.26 Å", "Bader_charge_e": -1.34, "shift_from_the_mean_eV": 0.21}, {"share": 0.25, "neighbours": "2 Hf at 2.13 to 2.25 Å and 2 Zr at 2.13 to 2.26 Å", "Bader_charge_e": -1.34, "shift_from_the_mean_eV": 0.23}, {"is_this_atom's": true, "share": 0.25, "neighbours": "2 Hf at 2.04 to 2.13 Å and 1 Zr at 2.17 Å", "Bader_charge_e": -1.32, "shift_from_the_mean_eV": -0.22}, {"share": 0.25, "neighbours": "2 Zr at 2.04 to 2.16 Å and 1 Hf at 2.13 Å", "Bader_charge_e": -1.32, "shift_from_the_mean_eV": -0.22}]}, {"line": "Zr 3d", "atom": "Zr9", "which": "the Zr whose bonds the defect changes most, or one of several such, which is on or near a site of its own, 2.4 Å from the nearest part of the defect", "neighbours_in_r²SCAN": "6 O at 2.01 to 2.18 Å", "Bader_charge_in_r²SCAN_e": 2.63, "against": "the line of Zr in the perfect crystal", "shift_eV": {"r²SCAN": 0.19, "HSE06": 0.22, "PBEsol": 0.19}, "agreement_between_methods": "The three methods agree on the sign. They span 0.03 eV, or 15% of their mean size.", "parts_in_r²SCAN_eV": {"initial_state": 0.18, "screening": 0.01}, "alignment_and_images_included_in_r²SCAN_eV": 0.02, "reference_sites_in_r²SCAN": [{"neighbours": "7 O at 2.04 to 2.26 Å", "Bader_charge_e": 2.67}]}], "structure_in_r²SCAN": {"shape": "One Al lies 0.58 Å from a 7-fold site of Hf, with 5 O at 1.83 to 1.93 Å. A 3-fold site of O is empty, 2.53 Å from the Al. The empty site of O is of kind 3 of 4, which has 2 Hf at 2.04 to 2.13 Å and 1 Zr at 2.17 Å in the perfect crystal.", "largest_force_eV_per_Å": 0.03, "triplet_above_the_closed_shell_at_this_structure_and_k_point_eV": 4.38, "nearest_and_most_shifted_atoms": {"columns": "atom, x, y and z (Å from the defect's middle), Bader charge (e), and initial-state shift (eV; Al 2p, Hf 4f, O 1s and Zr 3d) from its own site in the perfect crystal, or for one of the defect's own atoms from its reference", "rows": ["Al1 0.646 -0.951 0.531 +2.49 +0.13", "O2 1.645 -2.096 1.548 -1.42 +0.14", "O3 -0.901 -1.732 1.281 -1.43 -0.06", "O4 0.785 0.213 2.016 -1.41 -0.04", "O5 1.669 0.311 -0.453 -1.45 +0.38", "O6 1.239 -2.081 -0.920 -1.44 -0.11", "O7 -1.319 2.995 -1.050 -1.36 +0.54", "Hf8 -2.569 2.029 0.286 +2.61 +0.12", "Zr9 -0.009 2.052 -2.512 +2.63 +0.18", "O10 -3.166 0.315 -0.568 -1.33 +0.24", "O11 -1.789 0.935 1.868 -1.32 +0.35", "O12 -1.802 0.980 -3.065 -1.33 +0.13", "O13 1.269 2.948 -1.101 -1.35 +0.26", "O14 -1.446 -1.811 -1.204 -1.29 -0.35", "O15 0.756 0.287 -3.094 -1.31 +0.18", "Zr16 2.622 -0.683 2.812 +2.67 +0.04", "Zr17 2.482 -0.700 -2.263 +2.68 +0.31", "O18 -3.811 3.003 1.518 -1.32 +0.40", "O19 1.521 2.992 -3.656 -1.33 +0.35", "Zr20 -2.701 4.337 -2.315 +2.67 +0.38"]}, "references": {"Al_Hf(-1)": "One Al lies on a 7-fold site of Hf, with 6 O at 1.89 to 2.12 Å."}, "primitive_cell_Å": ["0.0000 5.0511 0.0000", "-0.0077 0.0000 5.0781", "5.2654 0.0000 -0.0080"], "supercell_matrix": [[-2, 1, -1], [1, -2, -1], [-1, -2, 1]], "nearest_image_Å": 12.5}, "run_times": ["r²SCAN relaxation in VASP, with core levels and a triplet's single point, 2 runs (143 to 144 atoms): 996 to 1,288 s each on 16 vCPUs (AMD EPYC).", "r²SCAN relaxation of the perfect cell in VASP, with core levels (144 atoms): 748 s on 16 vCPUs (AMD EPYC).", "r²SCAN single point in VASP, and its Bader charges in critic2, 3 runs (143 to 144 atoms): 243 to 296 s each on 16 vCPUs (AMD EPYC, Intel Xeon).", "r²SCAN single points without a core hole and with each, in VASP, from a semilocal warm-up, 4 runs (143 to 144 atoms): 366 to 1,071 s each on 16 vCPUs (AMD EPYC, Intel Xeon).", "HSE06 single point without a core hole, in VASP, from a semilocal warm-up, 3 runs (143 to 144 atoms): 1,124 to 1,790 s each on 16 vCPUs (AMD EPYC).", "HSE06 single point with a core hole, in VASP, from a semilocal warm-up, 9 runs (143 to 144 atoms): 953 to 1,626 s each on 16 vCPUs (AMD EPYC, Intel Xeon).", "PBEsol single points without a core hole and with each, in VASP, from a semilocal warm-up, 4 runs (143 to 144 atoms): 247 to 736 s each on 16 vCPUs (AMD EPYC, Intel Xeon).", "PBEsol single point without a core hole, in VASP, from a semilocal warm-up (144 atoms): 122 s on 16 vCPUs (AMD EPYC)."]}